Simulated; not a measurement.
{"formula": "Ca2NiRhZn", "space_group": "Imm2", "property": "plasma frequency and Fermi velocity", "method": {"name": "r²SCAN", "program": "The DFT code and BoltzTraP2 26.3.1", "known_error": "In our tests on 28 metals, its plasma frequencies missed the measured ones by 13% in the median and were mostly too high, most of all in the magnets Fe and FeSn, at 1.7 and 2.6 times the measured."}, "notes": ["BoltzTraP2 interpolated the bands from 331 irreducible k-points. The sums over the Fermi surface are at 300 K, without spin–orbit coupling. The plasma frequency is Drude's, unscreened. All electrons are taken to have one mean free path λ, which isn't calculated. Correlations that make electrons heavier are left out."], "values": {"plasma_frequency_eV": 4.18, "rms_fermi_velocity_1e5_m_per_s": 5.55, "resistivity_times_mean_free_path_1e-16_ohm_m2": 16.2, "lowest_plasma_frequency_eV": 3.48, "highest_plasma_frequency_eV": 4.64, "resistivity_times_mean_free_path_along_best_axis_1e-16_ohm_m2": 14.1, "resistivity_times_mean_free_path_along_worst_axis_1e-16_ohm_m2": 22.7}, "structure": {"cell": {"a": 4.119, "b": 8.709, "c": 5.423}, "sites": [["Ca", "4d", 0, 0.2994, 0], ["Ni", "2a", 0, 0, 0.2561], ["Rh", "2a", 0, 0, 0.7249], ["Zn", "2b", 0, 0.5, 0.502]], "relaxed_in": "r²SCAN", "starting_structure": "a calculated one from the Open Quantum Materials Database"}, "ground_state": {"method": "r²SCAN", "program": "dft", "energy_above_hull_meV_per_atom": 0, "magnetic_order": "none"}, "notes_on_the_results": {"notes": ["The plasma frequency is 4.64 eV along c, 4.35 along a and 3.48 along b, with a root mean square of 4.18. On their own k-mesh, these sums have 0.42 states per eV and atom at the Fermi level.", "The resistivity times λ is 14.1 × 10⁻¹⁶ Ω m² along a, 14.3 along c and 22.7 along b, with a harmonic mean of 16.2."]}, "run_times": {"this_property": ["r²SCAN single point with band energies, 3 runs (5 atoms, 480 k-points): from 18 s (bands at 130 k-points) to 36 s (bands at 331 k-points) on 4 vCPUs (AMD EPYC), summing to 88 s.", "BoltzTraP2, band interpolation and Boltzmann transport, 2 runs (5 atoms, 4 bands): 8 s (130 irreducible k-points) and 9 s (331 irreducible k-points) on 4 vCPUs (AMD EPYC).", "Together these used 7.0 vCPU-minutes."]}}